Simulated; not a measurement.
{"formula": "Na6P4O10·4H2O", "space_group": "P-1", "property": "band gap", "method": {"name": "HSE06, without phonons or spin–orbit coupling, but for the values that name the coupling", "program": "dft"}, "notes": ["Coordinates of k are in the reciprocal axes of the conventional cell."], "structure": {"cell": {"a": 5.982, "b": 6.149, "c": 11.376, "alpha": 99.1, "beta": 95.97, "gamma": 117.62}, "sites": [["Na", "2i", 0.0766, 0.1739, 0.3802], ["Na", "2i", 0.2727, 0.3062, 0.081], ["Na", "2i", 0.3323, 0.491, 0.6451], ["H", "2i", 0.0921, 0.3694, 0.8535], ["H", "2i", 0.2236, 0.8042, 0.0137], ["H", "2i", 0.2399, 0.8924, 0.8893], ["H", "2i", 0.2533, 0.2314, 0.8254], ["P", "2i", 0.3423, 0.8342, 0.4293], ["P", "2i", 0.4067, 0.9249, 0.2513], ["O", "2i", 0.084, 0.8172, 0.443], ["O", "2i", 0.1822, 0.9039, 0.9661], ["O", "2i", 0.2345, 0.679, 0.1558], ["O", "2i", 0.2687, 0.3961, 0.8581], ["O", "2i", 0.3054, 0.9748, 0.7468], ["O", "2i", 0.3289, 0.1279, 0.2479], ["O", "2i", 0.3707, 0.6054, 0.4428]], "relaxed_in": "r²SCAN", "starting_structure": "a calculated one from the Materials Project"}, "values": {"band_gap_eV": 4.96, "gap_type": "direct", "valence_top_at": "zone-boundary point k = (0, 0, 0.5)", "conduction_bottom_at": "zone-boundary point k = (0, 0, 0.5)", "least_direct_gap_eV": 4.96, "band_gap_with_spin_orbit_eV": 4.96}, "ground_state": {"method": "r²SCAN", "program": "dft", "energy_above_hull_meV_per_atom": 72, "band_gap_eV": 4.07, "magnetic_order": "none"}, "notes_on_the_results": {"notes": ["Spin–orbit coupling doesn't change the gap in r²SCAN on this structure, and so is taken not to change HSE06's."], "on_the_method": {"known_error": "In our tests on crystals other than halides to which it gave 4 to 6 eV, HSE06 missed 14 measured band gaps by 0.4 eV on average, nearly always too narrow, and 28 edges of absorption by as much, either way."}}, "run_times": {"this_property": ["HSE06 single point with band energies (32 atoms, 18 k-points, bands at 9 k-points): 25 s on 16 vCPUs (AMD EPYC).", "r²SCAN+SOC single point with band energies (32 atoms, 32 k-points, with a search for the band edges over many further k-points): 23 s on 16 vCPUs (AMD EPYC).", "Together these used 13 vCPU-minutes.", "Of these, the runs added for a study of the band edges with spin–orbit coupling (methods run: r²SCAN+SOC) used 6.1 vCPU-minutes.", "A calculation may also rest on runs that weren't added for it."]}}